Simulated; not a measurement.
{"film": "amorphous InGaZnO₄", "defect": "one added H", "series": "Added H atoms in amorphous InGaZnO₄, from site to site", "method": "Plane-wave PAW DFT in our DFT code, at the one k-point (¼, ¼, ¼) and at the film's own fixed lattice. r²SCAN found the structures, with the middle of a smooth cutoff at 330 eV in the searches and then at 540 eV. HSE06, DD-PBE0 and HISS are single points at those structures, at 510 eV. DD-PBE0 has 1/ε∞ = 0.276 of exact exchange, by the film's calculated ε∞, and HISS is a double range-separated hybrid. An even number of electrons was relaxed without spin, and then tested for a lower magnetic state in r²SCAN, but in the hybrids only at saddles with a narrow gap. \"HSE06, relaxed\" is no single point, but has each structure converged again in HSE06. At each charge DFT relaxed starting structures about the site, and for a full shell that stayed there a learned potential proposed more. The lowest form at the site was taken, which needn't be the lowest in the cell. Where hops were searched, it then settled, step by step, into any lower minimum that it reaches with its electrons kept, either over less than 0.2 eV or, if that minimum is no hop away, by a way no higher than its lowest hop. Values are for the settled form unless they say otherwise. H was searched throughout one sphere, of radius 3.5 Å about an O, so its forms lie at different places. At +1 it's a hydroxyl. At −1 it was searched as H⁻ on metal, and separately as a hydroxyl beside two electrons that metals trap within 4.2 Å of the H, and a level takes the lower of those in each method unless it says otherwise. That second search mostly began by drawing two metals together as the O between them made way. It had no learned potential, hops or settling, so how fast its form arises is unknown, and charge 0 wasn't started from it. A formation energy has the Fermi level at the conduction edge, counts O from ½O₂ and H from ½H₂ at rest, and has Kumagai and Oba's correction for a charge's images. A level (q/q′) is the Fermi level at which those charges tie. Levels are counted from the same method's conduction edge in the perfect cell, with its atoms at rest, so a negative one is in the gap and a positive one in the band. That edge is at Γ, from a 2×2×2 mesh. Electrons that spread over more than a quarter of the atoms are the band's, and give no value. Atoms' shares and charges, lengths and harmonic wavenumbers are r²SCAN's. A free energy adds the ideal gas and three modes for each atom that comes or goes, and no other change in the film's vibrations or edges. To see whether the glass itself had relaxed, each full shell's form was undone, with any missing O put back in the best of up to 25 holes. A form one hop away wasn't, and may include such a gain. It's the end of one of the lowest few hops, and others may end lower. In, Ga and Zn count as bonded to O within 2.65, 2.35 and 2.5 Å, and to H within 2.45, 2.2 and 2.25. A bond to O is broken or made if it passes that by 0.15 Å on both sides. Coordinates are in Å from the O, the vacant site, the H or the middle of two H.", "film's_making": "The film is modelled by 8 cubic, periodic and stoichiometric cells of 168 atoms, with no surface and no hydrogen of their own. A learned potential cooled each from a melt, at 10 K/ps from 1,900 to 700 K, at no pressure. r²SCAN relaxed the cells to zero pressure, though a cube keeps a shear stress of about 1 GPa, and aged them: it put a vacancy (neutral, and +2) or a proton at each O, or a hydride beside each metal atom, relaxed, undid that and relaxed again, and kept any form that was over 0.04 eV lower with no O–O or metal–metal bond. A wider search can still find lower ones. A sputtered or ALD film isn't made so, and its structure may differ.", "known_errors": "At 34 sites r²SCAN's search was repeated with twice the effort and another seed. Of their 60 forms, 49 kept their energy within 0.05 eV. Seven came out lower, by up to 0.4 eV (about 30% of r²SCAN's gap), and four higher, by up to 0.75. Forms in five compositions were relaxed again in cells eight times as large, in r²SCAN at the lower cutoff and with no new search. Some bare vacancies then gave their electrons to the band, and fell by 0.4 to 1.5 eV (30% of r²SCAN's gap or more), so the small cell can hold forms that a film wouldn't. They were all three neutral ones whose filled level lay within 0.3 eV of the conduction edge, three of 13 from there to 0.7, and seven of nine at +1 within 0.6, but none of 13 deeper forms. With electrons kept at the defect, 39 levels moved by 0.05 eV (root mean square; 4% of that gap), and 81 formation energies by 0.06, but 20 others, in which more than five atoms move over 0.5 Å, by 0.18 (15%). At the same structures, 16 r²SCAN levels differed in VASP by 0.04 eV, and 40 formation energies by 0.07 (root mean squares; 3 and 5% of the gap). From each method's conduction edge, 29 levels lay on average 0.57 eV higher in r²SCAN than in the RPA with G₀W₀'s edge, and 0.40 higher in HSE06 (19 and 14% of G₀W₀'s gap). DD-PBE0's and HISS's differed from the RPA's by 2 and 5% of it (root mean squares), though their gaps are 17% wider. Those tests were made before the hydroxyl was searched at −1. With about twice the starts its energy stayed within 0.05 eV at 17 of 24 sites, fell at six, by up to 0.3 eV (about 25% of r²SCAN's gap), and rose at one, by 0.4. A site then also starts from the whole cell's other minima, which lowered about one in eight, by a median of 0.3 eV and up to 1.2. Others may be missed by as much. In cells eight times as large, 20 forms with two electrons trapped beside one H were relaxed again too. Five of the nine whose filled level lay over r²SCAN's conduction edge or within 0.3 eV of it gave them to the band, but none of 11 deeper ones. With their electrons kept, their levels moved by 0.05 eV (root mean square; 3% of r²SCAN's gap). With the hydroxyl, 13 r²SCAN levels differed in VASP by 0.02 eV (2% of the gap), and 11 lay on average 0.57 eV over the RPA's, HSE06's 0.36 over, DD-PBE0's 0.04 under and HISS's 0.06 over (19, 12, 1 and 2% of G₀W₀'s gap). The correction for images puts its whole charge at the H, which by a model of two point charges lowers its level by about 0.02 eV.", "lab_check": "We found no measured thermodynamic level or formation energy of this defect in an amorphous film, so those and their trends with composition are unchecked. r²SCAN and HSE06 make H a shallow donor in crystalline ZnO, In₂O₃ and β-Ga₂O₃, as H or muonium is observed to be, while DD-PBE0 and HISS put its (+1/−1) level 0.3 eV under β-Ga₂O₃'s conduction edge. In dense amorphous InGaZnO₄ each method makes the lowest H⁺ stabler than the lowest H⁻ up to the conduction edge, in all eight cells, and in HSE06 no neutral atom was stable at any of 58 sites, as measured carriers and muons imply. A hydroxyl beside two trapped electrons, which was searched after that check, is stabler than the cell's lowest H⁺ at the edge in one of them in DD-PBE0 and HISS, and in none in r²SCAN or HSE06. With no bar set, H⁻'s filled level there (at the 50 or so sites where it stood out from the valence band) was on average 27% shallower in HSE06 than a measured state that grows with H but may be OH's, and 3 to 6% deeper in HISS and DD-PBE0. Five of hydrogen's harmonic wavenumbers in crystalline ZnO and In₂O₃ were 5.3% from measured ones in r²SCAN (root mean square, with the stretches' anharmonicity taken out), which just misses our bar of 5%. HSE06's gap of amorphous InGaZnO₄ is 21% under measured ones, and DD-PBE0's and HISS's are 8 to 9% over.", "cell": {"atoms": "In24 Ga24 Zn24 O96", "side_Å": 12.96, "film's_density_g/cm³": 5.84}, "site": "cell 4, site 162, an O that was chosen at random, apart from its cell's others", "cell's_gap_eV": {"r²SCAN": 1.54, "HSE06": 2.65, "DD-PBE0": 3.6, "HISS": 3.55, "HSE06, relaxed": 2.73}, "calculated_static_permittivity_in_the_correction": 13.1, "charges": [{"charge": "+1", "starting_structures": "55, of which 16 went to another place or bonding", "hydrogen_is": "a hydroxyl", "hydrogen": [{"nearest_O_Å": 0.981, "next_O_Å": 1.8, "between_those_O_Å": 2.63, "nearest_O's_metals": "Ga at 2.02 Å (6 O), In at 2.23 Å (5 O), In at 2.48 Å (5 O)", "Bader_charge_e": 0.59}], "from_the_chosen_site_Å": 3.41, "film's_change": {"furthest_move": "In by 0.28 Å"}, "atoms_within_3.5_Å_xyz": "H 0.00 0.00 0.00; O -0.31 0.92 0.12; O 0.62 -1.08 -1.31; In -0.85 0.15 -2.17; O 2.15 0.02 0.95; Ga 1.43 1.90 0.39; In -0.85 0.66 2.28; Ga 2.37 -0.54 -0.85; O -0.46 -1.39 2.33; O -2.57 -0.20 -1.07; Ga 0.42 -2.78 -0.66; O 2.33 1.26 -1.26; O -1.33 -2.89 -0.01; O 0.78 2.14 2.23; Ga -2.91 1.40 -0.23; In 1.65 -1.57 2.41; O 1.83 -2.78 0.55; O -2.69 1.35 1.59", "H's_wavenumbers_cm⁻¹": [3417, 1054, 944], "formation_energy_eV": {"r²SCAN": -0.57, "HSE06": -0.42, "DD-PBE0": -0.03, "HISS": -0.13, "HSE06, relaxed": -0.38}, "of_which_the_images'_correction_in_r²SCAN_eV": 0.11, "to_add_for_a_free_energy_eV": {"for its H, against 0.05 bar of H₂": {"100 °C": 0.45, "250 °C": 0.58}}}, {"charge": "0", "searched_without": "any start from the hydroxyl beside trapped electrons, which with one electron may be a form too, and the lowest", "starting_structures": "2, of which 2 gave electrons to the conduction band", "no_form": "r²SCAN found none here, and the hybrids weren't tried."}, {"charge": "−1", "searched_as": "H⁻ on metal", "starting_structures": "45, of which 7 went to another place or bonding and 12 gave electrons to the conduction band", "hydrogen_is": "H on metal", "hydrogen": [{"nearest_O_Å": 2.481, "its_metals": "In at 1.80 Å (4 O), In at 2.17 Å (5 O)", "Bader_charge_e": -0.44}], "from_the_chosen_site_Å": 3.77, "film's_change": {"furthest_move": "Zn by 1.34 Å", "move_over_0.5_Å": "1 Zn, 7 O, 2 Ga and 1 In", "bonds_broken": "1 In–O, 1 Ga–O and 3 Zn–O", "bonds_made": "2 Zn–O"}, "atoms_within_3.5_Å_xyz": "H 0.00 0.00 0.00; In -0.41 -1.45 0.98; In 1.66 1.28 -0.54; Zn -1.18 1.64 1.38; O 0.10 2.47 0.20; O -0.02 -2.57 -0.78; O -1.40 -0.10 2.30; O 2.48 -0.54 -1.27; O -1.66 -0.41 -2.30; O 2.45 0.96 1.48; O 1.00 1.40 -2.53; Ga -2.80 0.58 -1.22; O 1.10 -1.68 2.51; O -2.98 1.16 0.57; Ga -1.29 -2.18 -2.05", "H's_wavenumbers_cm⁻¹": [1582, 745, 548], "highest_filled_Kohn–Sham_level_with_over_8%_on_H,_where_near_or_over_the_valence_edge_eV": {"r²SCAN": -1.48, "HSE06": -2.38, "DD-PBE0": -3.3, "HISS": -3.2, "HSE06, relaxed": -2.38}, "formation_energy_eV": {"r²SCAN": 0.84, "HSE06": 0.67, "DD-PBE0": 0.24, "HISS": 0.19, "HSE06, relaxed": 0.64}, "of_which_the_images'_correction_in_r²SCAN_eV": 0.09}, {"charge": "−1", "searched_as": "a hydroxyl beside two trapped electrons", "starting_structures": "95, of which 45 gave electrons to the conduction band, 7 trapped their charge elsewhere in the film and 29 went to another place or bonding", "hydrogen_is": "a hydroxyl", "hydrogen": [{"nearest_O_Å": 0.995, "next_O_Å": 1.66, "between_those_O_Å": 2.6, "nearest_O's_metals": "Ga at 1.84 Å (5 O), Zn at 2.00 Å (5 O)", "Bader_charge_e": 0.64}], "trapped_electrons": {"of_the_highest_filled_level": "In with 3 O has 26% (and gains 0.74 e), In with 5 O has 5% (and gains 0.12 e)", "closest_of_those_metals": "In–In at 2.94 Å, against 4.29 in the perfect film"}, "from_the_chosen_site_Å": 3.45, "film's_change": {"furthest_move": "Zn by 1.49 Å", "move_over_0.5_Å": "1 Zn, 1 In, 4 O and 2 Ga", "bonds_broken": "2 In–O, 1 Ga–O and 1 Zn–O", "bonds_made": "2 Zn–O"}, "atoms_within_3.5_Å_xyz": "H 0.00 0.00 0.00; O -0.47 0.79 0.39; O 0.16 -1.27 -1.06; Zn -2.04 0.77 -0.84; Ga -0.52 0.97 2.22; O 2.74 -0.25 -0.13; Zn 1.93 -1.94 -0.54; Ga 0.24 -0.76 -2.83; O 1.48 0.05 2.61; O 1.32 1.85 -2.01; O -1.00 0.64 -2.92; Ga 2.78 0.73 1.40; In -1.54 -2.54 -1.29; O -1.42 -2.90 0.91; O -2.89 -0.93 -1.45; Zn 2.77 0.63 -1.89; O -1.70 -0.19 2.97", "H's_wavenumbers_cm⁻¹": [3135, 1114, 831], "trapped_electrons'_Kohn–Sham_level_eV": {"r²SCAN": 0.17, "HSE06": -0.2, "DD-PBE0": -0.96, "HISS": -0.48, "HSE06, relaxed": -0.4}, "formation_energy_eV": {"r²SCAN": 0.37, "HSE06": 0.21, "DD-PBE0": -0.14, "HISS": 0.04, "HSE06, relaxed": 0.16}, "of_which_the_images'_correction_in_r²SCAN_eV": 0.09, "relaxed_at_+1,_in_r²SCAN_at_the_lower_cutoff": {"over_the_form_given_at_+1_eV": 0.24, "film's_furthest_atom_from_its_first_place_Å": 1.76}}], "level_(+1/−1)_from_the_conduction_edge_eV": {"r²SCAN": 0.47, "HSE06": 0.31, "DD-PBE0": -0.05, "HISS": 0.08, "HSE06, relaxed": 0.27}, "that_level_with_each_form_at_−1_eV": {"searched as H⁻ on metal": {"r²SCAN": 0.7, "HSE06": 0.54, "DD-PBE0": 0.14, "HISS": 0.16, "HSE06, relaxed": 0.51}, "searched as a hydroxyl beside two trapped electrons": {"r²SCAN": 0.47, "HSE06": 0.31, "DD-PBE0": -0.05, "HISS": 0.08, "HSE06, relaxed": 0.27}}, "stable_charge_at_the_conduction_edge,_before_any_hop": {"r²SCAN": "+1", "HSE06": "+1", "DD-PBE0": "−1", "HISS": "+1", "HSE06, relaxed": "+1"}, "those_methods_agree_on_it": false, "repeats": [{"method": "Exact exchange with RPA correlation in our DFT code, on r²SCAN's orbitals, with a screening cutoff of 200 eV and at the same k-point and structures. The program warns of so coarse a mesh, but in one InGaZnO₄ cell a 2×2×2 one moved a level and two barriers by under 0.01 eV (about 1% of a barrier). The gap and the edge are G₀W₀'s, on r²SCAN, with a 2×2×2 mesh and a screening cutoff of 100 eV, and the images' correction is r²SCAN's.", "cell's_gap_eV": 3.13, "level_(+1/−1)_with_the_first_form_at_−1,_from_the_conduction_edge_eV": 0.1}], "notes": ["In the first form at −1, it settled outside the places or the bonding that were searched, and the values are for where it went.", "In the first form at −1, the film doesn't go back once the defect is undone, but in r²SCAN stays 0.10 eV over where it began.", "In the second form at −1, in r²SCAN and HSE06, the highest filled level lies over the conduction edge or within 0.3 eV of it, so in a larger cell the band may take its electrons.", "In the second form at −1, the film doesn't go back once the defect is undone, but in r²SCAN stays 0.10 eV over where it began."], "note_on_the_runs": "A run of rough relaxations has up to four, with the time of all and the steps of the longest.", "run_times": ["rough r²SCAN relaxations of a search, in our DFT code, 46 runs (168 to 169 atoms): 55 to 2,902 s each on 4 vCPUs (AMD EPYC, Intel Xeon).", "relaxations with a learned potential, and not DFT, 2 runs (169 atoms): 7 s each on one shared H100.", "rough r²SCAN relaxations of a search, in our DFT code, 12 runs (168 to 169 atoms): 50 to 575 s each on 8 vCPUs (AMD EPYC).", "r²SCAN relaxation and single point, in our DFT code, 5 runs (168 to 169 atoms): 171 to 425 s each on 8 vCPUs (AMD EPYC, Intel Xeon).", "single points in HSE06, DD-PBE0, HISS, with the search for lower states, in our DFT code, 2 runs (168 to 169 atoms): 47 to 51 s each on one H200.", "HSE06 relaxation and single point, in our DFT code, 2 runs (168 to 169 atoms): 22 to 25 s each on one H200.", "r²SCAN force constants by finite differences, in our DFT code, 3 runs (169 atoms): 238 to 1,090 s each on 8 vCPUs (AMD EPYC, Intel Xeon).", "single points in HSE06, DD-PBE0, HISS, with the search for lower states, in our DFT code, 2 runs (169 atoms): 42 to 55 s each on one H100.", "HSE06 relaxation and single point, in our DFT code, 2 runs (169 atoms): 23 to 34 s each on one H100.", "the molecule H₂ in each method, in our DFT code (2 atoms): 114 s on 8 vCPUs (AMD EPYC).", "single point with r²SCAN, then GW, in our DFT code (168 atoms): 41 s on one H200.", "single point with r²SCAN, then the RPA, in our DFT code (169 atoms): 89 s on one H200.", "single point with r²SCAN, then the RPA, in our DFT code (169 atoms): 99 s on one H100.", "r²SCAN relaxation and single point, in our DFT code (168 atoms): 13 s on one H200.", "single points in r²SCAN, HSE06, DD-PBE0, HISS, with the search for lower states, in our DFT code (168 atoms): 118 s on one H200.", "single points in HSE06, with the search for lower states, in our DFT code (168 atoms): 38 s on one H200."]}